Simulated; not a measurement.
{"material": "amorphous Fe₄₈Co₂₂Si₁₉B₁₁", "nominal_atomic_percent": {"B": 11.0, "Co": 22.0, "Fe": 48.0, "Si": 19.0}, "how_its_cells_were_made": "The learned potential PET-OMat-S 1.0 cooled 4 melts of about 100 atoms (starting temperature 2500 to 3100 K) at 68 to 84 K/ps, with its pressure corrected to DFT's, to 45% of their starting temperature, and then to 300 K in a few ps. VASP, in r²SCAN at one k-point, with collinear spin from a ferromagnetic start, then relaxed each glass's atoms and volume at 0 K. So fast a quench leaves more disorder than a real glass has, and the composition may really crystallise or unmix.", "cell": "Number 2 of 4. One cell's values scatter about the glass's.", "atoms_in_the_cell": {"B": 11, "Co": 23, "Fe": 49, "Si": 19}, "structure": {"method": "A learned potential's quench, relaxed in r²SCAN by VASP.", "cubic_cell_side_angstrom": 10.359, "positions_angstrom": {"B": [[5.85, 6.72, 10.23], [0.22, 4.13, 7.41], [6.6, 5.49, 6.16], [9.39, 10.19, 9.98], [7.97, 9.68, 0.41], [1.52, 7.63, 5.74], [3.73, 9.3, 4.71], [5.42, 9.16, 1.99], [4.46, 6.56, 3.05], [2.61, 9.88, 0.18], [9.64, 5.07, 3.44]], "Co": [[0.62, 6.04, 7.05], [10.07, 8.91, 5.6], [6.79, 3.49, 6.53], [3.21, 3.78, 0.63], [3.45, 7.31, 4.8], [0.13, 1.37, 9.51], [3.76, 4.48, 3.03], [8.05, 4.8, 4.66], [1.84, 8.02, 1.12], [7.62, 7.31, 5.51], [7.21, 9.13, 7.51], [2.57, 2.35, 2.41], [10.06, 1.16, 5.68], [6.31, 3.45, 3.69], [9.61, 4.86, 1.21], [2.46, 0.35, 3.83], [6.6, 8.5, 9.97], [4.16, 0.75, 9.92], [4.3, 8.73, 0.38], [6.08, 1.49, 5.25], [5.77, 8.19, 3.98], [4.99, 2.45, 1.73], [9.87, 6.49, 4.94]], "Fe": [[2.94, 6.58, 7.1], [3.59, 8.57, 2.75], [6.18, 0.41, 0.88], [5.97, 7.23, 1.8], [7.78, 1.07, 9.23], [2.46, 0.16, 8.3], [1.04, 8.35, 7.62], [5.99, 5.83, 4.14], [0.81, 9.3, 9.79], [9.5, 5.37, 9.0], [7.74, 9.94, 4.89], [8.3, 2.38, 4.97], [3.48, 8.84, 6.83], [1.16, 4.31, 2.93], [3.69, 2.93, 8.7], [5.06, 4.87, 7.61], [8.69, 5.11, 6.81], [5.44, 4.7, 9.99], [0.55, 2.71, 1.25], [8.85, 8.33, 9.35], [7.05, 6.6, 8.23], [1.58, 5.41, 0.69], [0.13, 6.7, 2.52], [1.08, 3.78, 9.27], [2.34, 4.28, 7.02], [5.38, 1.07, 7.68], [4.38, 2.87, 6.45], [7.76, 6.07, 0.26], [9.67, 8.89, 1.45], [1.73, 5.61, 4.89], [9.54, 0.23, 3.38], [7.23, 3.14, 1.02], [8.01, 6.34, 2.82], [7.43, 9.37, 2.42], [3.9, 6.34, 0.87], [2.23, 2.89, 5.02], [8.93, 3.23, 2.8], [1.23, 2.08, 7.31], [9.73, 10.23, 7.74], [5.21, 0.12, 3.6], [4.14, 4.97, 5.36], [3.68, 0.73, 5.84], [5.38, 7.19, 6.38], [1.19, 0.22, 1.71], [1.26, 8.52, 3.7], [4.65, 7.08, 8.76], [9.14, 2.73, 7.7], [0.0, 3.85, 5.33], [8.82, 1.1, 1.19]], "Si": [[10.28, 6.97, 0.17], [4.26, 2.36, 4.02], [5.81, 4.86, 1.95], [2.59, 7.83, 9.31], [1.52, 10.19, 6.03], [5.03, 9.38, 8.62], [9.07, 8.27, 3.69], [7.35, 4.17, 8.72], [7.22, 1.39, 2.99], [2.22, 1.78, 10.24], [5.62, 9.6, 5.93], [3.74, 0.4, 1.75], [0.59, 2.03, 3.6], [5.74, 2.34, 9.73], [9.14, 7.53, 7.22], [2.41, 6.43, 2.75], [3.12, 5.22, 9.13], [9.15, 3.14, 10.08], [7.69, 1.01, 6.85]]}}, "density": {"method": "The volume that VASP's r²SCAN gave after the learned potential's quench.", "known_error": "Against 31 measured amorphous metals it was 3% high on average, and its root-mean-square error in a change was 9%.", "g_per_cm3": 7.09}}